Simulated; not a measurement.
{"formula": "MgIn3", "space_group": "Pm-3m", "property": "surface energy and work function", "of": {"face": "(1 1 0)", "terminations": ["2 In, with MgIn at 1.62 Å beneath it as cut", "MgIn, with 2 In at 1.62 Å beneath it as cut"]}, "method": {"name": "r²SCAN on a slab", "program": "dft", "known_error": "In our r²SCAN tests, work functions were 0.2 eV too low on average and up to 0.7 (37 faces of 16 crystals), and five elements' mean surface energies within 21% of measurement; compounds' are untested."}, "notes": ["The surface stress is rough: in our test on one face of a metal, it went from 0.8 to 1.9 N/m with the mesh and the thickness.", "The cut breaks 20.1 In–In (3.25 Å) and 20.1 Mg–In (3.25 Å) bonds per nm², for the two new faces together.", "The slab's two sides differ, so its energy and stress are their means, and any pair of numbers is in the order of the terminations.", "The slab is bare and stoichiometric. A learned potential (PET-OMat) chose its cut and starting positions, from which r²SCAN relaxed it, with its middle held. A reconstruction may have been missed, and no other thickness was tried."], "structure": {"cell": {"a": 4.598}, "sites": [["Mg", "1a", 0, 0, 0], ["In", "3c", 0, 0.5, 0.5]], "relaxed_in": "r²SCAN", "starting_structure": "a calculated one from the Materials Project", "slab": {"atoms": 20, "thickness_A": 16.3, "surface_cell": {"a": 4.6, "b": 6.5, "gamma": 90.0}}}, "values": {"mean_surface_energy_J_per_m2": 0.49, "work_function_eV": [3.99, 3.78], "mean_tensile_surface_stress_averaged_over_directions_N_per_m": 0.7, "outer_atoms_move_out_from_slab_middle_A": [{"In": -0.09}, {"Mg": -0.34, "In": -0.08}]}, "ground_state": {"method": "r²SCAN", "program": "dft", "energy_above_hull_meV_per_atom": 15, "magnetic_order": "none"}, "notes_on_the_results": {"notes": ["Another cut of this face gives 0.47 J/m²."]}, "run_times": {"this_property": ["The learned potential PET-OMat, first guess at the structure, which DFT may not use (4 atoms): 7 s on 4 vCPUs (Intel Xeon).", "The learned potential PET-OMat, screening and relaxations of candidate slabs, 3 runs (at most 112 atoms): from 20 s (1 face) to 92 s (9 faces) on 16 vCPUs, summing to 2.4 min.", "r²SCAN relaxation in a fixed cell, 5 runs (cell with vacuum): from 15 s (12 atoms, 64 k-points, 4 steps) to 58 s (40 atoms, 24 k-points, 6 steps) on 16 vCPUs (AMD EPYC), summing to 3.0 min.", "r²SCAN single point, 4 runs (cell with vacuum): from 19 s (24 atoms, 81 k-points) to 87 s (40 atoms, 54 k-points) on 16 vCPUs (AMD EPYC), summing to 3.5 min.", "r²SCAN single point, 5 runs: from 11 s (4 atoms, 2,160 k-points) to 44 s (8 atoms, 1,080 k-points) on 4 vCPUs (AMD EPYC), summing to 2.0 min.", "Together these used 2.5 vCPU-hours.", "These runs were for 5 cuts of its faces together."]}}